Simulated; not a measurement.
{"formula": "CuAu6Sn", "space_group": "C2/m", "property": "Mössbauer parameters", "of": {"nucleus": "197Au"}, "method": {"name": "r²SCAN", "program": "dft", "known_error": "Those of linear gold(I) were 11 to 38% too small, and those of square-planar gold(III) up to 1.9 mm/s off, most of all where the measured one is near zero."}, "notes": ["Spin–orbit coupling is left out, which can move the gradients at and beside Au and Sn. In our tests it moved some heavy elements' by next to nothing, and Bi's in Bi₂Se₃ by over half."], "caution": "Some of these results are doubtful; see the notes after them.", "values": {"sites": {"Au1": {"isomer_shift_mm_per_s": null, "quadrupole_splitting_mm_per_s": 0.6, "Vzz_1e21_V_per_m2": 5.65, "asymmetry": 0.03, "Vzz_axis": "towards a neighbouring Cu"}, "Au2": {"isomer_shift_mm_per_s": null, "quadrupole_splitting_mm_per_s": 0.99, "Vzz_1e21_V_per_m2": 9.16, "asymmetry": 0.33, "Vzz_axis": "at 46° to its shortest bond (to Cu)"}}}, "structure": {"cell": {"a": 5.653, "b": 9.591, "c": 5.212, "beta": 94.41}, "sites": [["Cu", "2a", 0, 0, 0], ["Au", "4i", 0.2465, 0, 0.4464], ["Au", "8j", 0.1163, 0.2286, 0.7542], ["Sn", "2b", 0, 0.5, 0]], "relaxed_in": "r²SCAN", "starting_structure": "a calculated one from the Alexandria database"}, "ground_state": {"method": "r²SCAN", "program": "dft", "energy_above_hull_meV_per_atom": 65, "magnetic_order": "none"}, "notes_on_the_results": {"notes": ["The parameters are for atoms at rest. Velocities are for the γ ray of 77.3 keV. The splitting has the sign of eQVzz, for the ground level's tabulated quadrupole moment Q of +547 mb (Stone, IAEA, INDC(NDS)-0833, 2021). A site's number counts its element's sites in the structure's order.", "At Au1 the isomer shift comes out as +0.24 mm/s.", "At Au1, a coarser mesh of k-points changes the quadrupole splitting by 0.04 mm/s.", "At Au2 the isomer shift comes out as −0.21 mm/s.", "By Löwdin's projections in the DFT code, Au1's d orbitals hold 9.74 electrons, and dxy + dx²−y² − (dxz + dyz)/2 − dz² is +0.01, with z along the axis of Vzz; Au2's d orbitals hold 9.76 electrons, and dxy + dx²−y² − (dxz + dyz)/2 − dz² is +0.01, with z along the axis of Vzz. These counts move charge from anions to cations, so they compare only between sites with like neighbours, and to about 0.03 electron. A positive imbalance makes Vzz more positive, but uneven p orbitals, which aren't counted, often outweigh it.", "The isomer shift is against a source in Pt, from the density at the nucleus by a straight line that is fitted to the measured shifts of 12 sites. It misses those by nearly a fifth of their range, so the shift isn't given as a value."]}, "run_times": {"this_property": ["r²SCAN single point with electric field gradients (8 atoms, 2,880 k-points): 1.8 min on 16 vCPUs (Intel Xeon).", "r²SCAN single point with electric field gradients on a coarser k-mesh as a check (8 atoms, 1,452 k-points): 2.8 min on 4 vCPUs (Intel Xeon).", "r²SCAN single point (8 atoms, 672 k-points): 16 s on 16 vCPUs (AMD EPYC).", "Together these used 44 vCPU-minutes."]}}